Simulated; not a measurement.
{"formula": "Sr2ZnO3", "space_group": "Pnma", "property": "point defect", "of": {"defect": "Zn on Sr's site", "site": ["Sr", "4c", 0.2196, 0.25, 0.9514]}, "method": {"name": "r²SCAN supercell at one k-point, searched from several starting structures in PBEsol, relaxed in VASP, given its energies by single points in our DFT code, corrected for its size, and set against HSE06's band edges", "program": "VASP 6.6.1 for the supercells' structures, with our DFT code for their energies, our DFT code for the band edges and the permittivity, and pydefect 0.10.1 for the correction", "known_error": "This sort of defect wasn't checked systematically, but donors' levels deeper than 0.1 eV were 0.4 eV from measured ones on average, and anion vacancies' 0.6 eV, and localised holes were up to 0.8 eV too deep; formation energies were 0.5 eV off for Schottky and Frenkel pairs, nearly all in halides, and a like calculation of neutral oxygen vacancies was 0.8 eV off. All those tests but the oxygen vacancies' had VASP's energies for the supercells, and not our DFT code's. The cells weren't relaxed again in our DFT code, which would usually change the energies only slightly. A capture's relaxation and emission peak are more sensitive to that."}, "notes": ["O₂ is taken as no richer than at 1000 K and 1 bar, and all else is at 0 K.", "An electron that might trap itself beside it wasn't sought. Only the nearest neighbours are listed, so longer bonds may be left out. HSE06 often makes so wide a gap too narrow, by a few tenths of an eV or, in the widest, by over 2 eV, so levels may lie further from one edge or both than is given, and one just inside the true gap may be missed. The edges' error also passes into the formation energies of charged states, and of those with a shallow or localised carrier.", "The remaining notes are on the crystal's structure and ground state.", "The gap in r²SCAN is typically 20 to 30% too narrow, by our tests."], "caution": "Some of these results are doubtful; see the notes after them.", "values": {"host_band_gap_eV": 4.3, "stable_charges": [1, 0, -1, -2], "transition_levels": [{"charges": "+1/0", "above_valence_band_eV": 0.71, "below_conduction_band_eV": 3.59, "kind": "hole localised at the defect"}, {"charges": "0/-1", "above_valence_band_eV": 3.79, "below_conduction_band_eV": 0.51}, {"charges": "-1/-2", "above_valence_band_eV": 4.05, "below_conduction_band_eV": 0.24}], "formation_energy_with_fermi_level_at_valence_band_top_eV": {"+2": null, "+1": 0.57, "0": 1.27, "-1": 5.06, "-2": 9.12}, "formation_energy_with_fermi_level_in_mid_gap_eV": 1.27, "growth_for_these_energies": {"favours_the_defect": "most", "chemical_potentials_from_elements_at_0_K_eV": {"Zn": -0.03, "Sr": -2.64}, "in_equilibrium_with": ["the phases into which the crystal would decompose, in its place", "solid SrO from the Materials Project", "solid SrZnO₂ from the Materials Project"]}, "unpaired_electrons": {"+1": 1, "0": 0, "-1": 1, "-2": 0}, "capture_of_a_carrier": {"charge_before": 1, "captures": "electron", "zero_phonon_line_eV": 3.59, "relaxation_energy_eV": 0.81, "mean_phonon_energy_meV": 48, "huang_rhys_factor": 16.8, "classical_barrier_to_nonradiative_capture_eV": 2.4, "emission_peak_if_radiative_eV": 2.78, "emission_width_at_300_K_eV": 0.54}}, "structure": {"cell": {"a": 7.222, "b": 3.485, "c": 13.917}, "sites": [["Sr", "4c", 0.0912, 0.25, 0.2175], ["Sr", "4c", 0.2196, 0.25, 0.9514], ["Zn", "4c", 0.1121, 0.25, 0.6248], ["O", "4c", 0.0197, 0.25, 0.4], ["O", "4c", 0.1655, 0.25, 0.7667], ["O", "4c", 0.363, 0.25, 0.5711]], "relaxed_in": "r²SCAN", "starting_structure": "a guess, made by putting other elements into another crystal's structure, and relaxing or resizing it with learned potentials"}, "ground_state": {"method": "r²SCAN", "program": "our DFT code", "energy_above_hull_meV_per_atom": 6, "magnetic_order": "none"}, "notes_on_the_results": {"notes": ["Charges from +2 to −2 were calculated, in a supercell of 96 atoms whose images lie 10.0 Å apart. There, at one mean-value k-point, away from Γ, VASP relaxed 20 defect structures with PBEsol, and then, with r²SCAN, the best at each charge that the defect held. A relaxation stops, often at its first step in the second functional, once it is predicted to gain under 4 meV more in the first or 8 meV in the second, and that gain is counted. One that runs out of steps may have up to 50 meV left. The size correction (after Kumagai and Oba) uses a static permittivity of 12.6 to 13.7 by axis. Of two sites it is on the one that is lowest at a charge of 0, by 0.07 eV in PBEsol. Its other charges were started only there, and on another site its levels may differ.", "Aligned by the mean electrostatic potential, HSE06's valence-band top lies 0.79 eV below r²SCAN's, and its conduction-band bottom 0.22 eV above r²SCAN's, whose gap is 3.29 eV with the supercell's settings. Unless it is said below, a deep level stays put while those edges move, so its depth changes by that edge's shift.", "The formation energies and levels are from single points in our DFT code with r²SCAN, at the same k-point, on the structures that VASP relaxed: the perfect cell's and the defect's at charges of +2, 0, −1 and −2, and also as the trapped hole distorts it. The elements' energies are our DFT code's too, as the chemical potentials are. The structures, the spins, the orbitals that decide which states count and the relaxation that follows a capture are VASP's. So are r²SCAN's own gap and band edges above, and the energy by which the perfect crystal traps a carrier, which therefore compares only roughly with the energies here.", "At the level (+1/0) the hole is localised on a pair of O that were 3.06 Å apart. Its energy is taken from the orbital that it empties, in the distorted cell with that orbital filled, since r²SCAN would spread it out, and moves with the valence-band top from r²SCAN to HSE06.", "At a charge of 0, it has 3 O at 1.92 to 1.95 Å, where Sr had 7 O at 2.48 to 3.00 Å and 1 Zn at 3.03 Å (of which 1 Zn is now 3.79 Å away and 4 O are now 3.15 to 3.55 Å away), and lies 0.9 Å off the site. At a charge of −1, with one unpaired electron and 42% of the atoms' spin on one Zn, it has 3 O at 2.07 to 2.12 Å, where Sr had 7 O at 2.48 to 3.00 Å and 1 Zn at 3.03 Å (of which 1 Zn is now 3.51 Å away and 4 O are now 3.18 to 3.43 Å away), and lies 0.7 Å off the site. At a charge of −2, it has 3 O at 2.44 to 2.49 Å and 1 Zn at 3.04 Å, where Sr had 7 O at 2.48 to 3.00 Å and 1 Zn at 3.03 Å (of which 4 O are now 3.04 to 3.26 Å away), and lies 0.3 Å off the site. At a charge of +1 the defect has the localised hole. It is shared by two O, which close from 3.06 to 2.80 Å and hold 48% and 20% of its orbital.", "At a charge of +2 it or the atoms near it can rearrange, but the best such structure that was found didn't come out stable: it has 5 O at 2.05 to 2.65 Å and 1 Zn at 2.83 Å, where Sr had 7 O at 2.48 to 3.00 Å and 1 Zn at 3.03 Å (of which 2 O are now 2.87 to 3.33 Å away), and lies 0.6 Å off the site, and one O atom has moved 1.9 Å off its site, and two O have formed a bond of 1.53 Å.", "These energies put the crystal 6 meV per atom above its competing phases of other formulas, which is within the functional's error, so it is taken as level with them, which narrows the chemical potentials' range or fixes them.", "At a charge of +1 the defect can capture an electron from the conduction-band bottom, which frees 3.59 eV. The atoms then move, by 2.7 amu^½ Å in mass-weighted distance, and give 0.81 eV to phonons, so the emission peaks at 2.78 eV. Of that relaxation, 0.27 eV is the correction for the cell's size, mostly for the ions' polarisation beyond it. The motion and its forces are only those within the cell. By the forces that set off that motion, the phonons' mean energy is 48 meV, and so the Huang–Rhys factor is 17. That makes the band 0.46 eV wide at half its height in the cold, and 0.54 eV at 300 K. The two states' parabolas cross 2.4 eV up, which is the classical barrier to capture without light. Any error in HSE06's gap passes into these energies. Stiff modes rule the phonons' mean energy, so the Huang–Rhys factor is a lower bound. In our tests in GaN, this method's emission peaks were 0.15 to 0.9 eV too low.", "That near the conduction-band bottom, and at so high a charge, (−1/−2) may not lie in the gap at all, given the error of the correction for the cell's size.", "By this method a hole also traps itself in the perfect crystal, by 0.44 eV, so no more than the rest of its depth binds it to the defect.", "With two or more holes, this defect may have a lower structure than the search found, since the atoms around it can then bond or move in more ways than were tried. So the values that this is likeliest to change aren't given, and the others are for the structures that were found."]}, "run_times": {"this_property": ["Our DFT code, r²SCAN single point, 7 runs: from 18 s (24 atoms, 30 k-points) to 91 s (96 atoms, 1 k-point, spin-polarised, charged cell) on 4 vCPUs, summing to 6.0 min.", "Our DFT code, HSE06 single point (24 atoms, 24 k-points): 64 s on 16 vCPUs (AMD EPYC).", "Our DFT code, r²SCAN single point with band energies, 2 runs (24 atoms, 72 k-points): 26 s (bands at 4 k-points) and 37 s (bands at 14 k-points) on 4 vCPUs.", "Our DFT code, r²SCAN DFPT Γ-point phonons, permittivity and Born charges with their ground state (24 atoms, 30 k-points, further k-points of its own for the field's response): 78 s on 16 vCPUs (AMD EPYC).", "pydefect, finite-size charge corrections, 27 runs: 2 to 10 s each on 4 vCPUs (AMD EPYC), summing to 1.8 min.", "Its runs, timed or not, include those on the perfect crystal, and any on an element, but not those behind its hull of competing phases."]}}